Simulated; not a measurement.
{"material": "amorphous Hf₄₈Ti₂₂Al₁₅La₁₅ oxide", "family": "amorphous high-κ oxides", "design": {"base": "Hf", "second": "La", "second_percent": 15, "third": "Ti", "third_percent": 22, "fourth": "Al", "fourth_percent": 15, "nitrogen": 0}, "nominal_atomic_percent": {"Al": 5.26, "Hf": 16.84, "La": 5.26, "O": 64.91, "Ti": 7.72}, "method": "One cell of this glass, which learned potentials quenched from the melt and DFT then relaxed. One cell's values scatter about the glass's. Springs kept the hot anions from pairing. So fast a quench leaves more disorder than a real glass has, and the composition may really crystallise or unmix. VASP then calculated the cells in r²SCAN+rVV10 at one k-point, without spin. A cell counts as relaxed if no force is over 0.15 eV/Å. A learned potential proposes how the ions follow a strain or a field, and directions in which it slides are pinned. That can leave one cell's modulus a fifth too high. The moduli are Voigt's averages, an upper bound. Neighbours are counted within 1.32 times the cation's usual distance to its three nearest anions, and their means are over the cations. The mean bond length averages each kind of bond's median. The formation energy is from the elements' crystals and molecules, whose runs had their own cutoff and k-meshes, with no correction. The electrons' responses are plain r²SCAN's. The spectrum is of independent electrons on a finer mesh, with the empty bands raised by HSE06's shift. Tauc's line is fitted where α is 30,000 to 200,000 per cm, and no gap is given where it ends well below the cells' lowest transitions. The index is at 633 nm, from ε∞ in a finite field, with that spectrum's dispersion.", "check_against_measurements": {"summary": "Against measurements on dense films and bulk glasses of oxides and oxynitrides, this method's mean error, and its root-mean-square error in a change, were: density 1% low and 5% (45 cases); Young's modulus 18% low and 21% (29 cases); index 1% high and 3% (34 cases); dielectric constant κ 3% low and 37% (76 cases); Tauc gap 13% low and 23% (31 cases, and 1 with no value). Over amorphous materials of all sorts, they were 1% high and 2% for 50 bond lengths, and 1% high and 13% for 53 coordination numbers. No formation energy or thermal conductivity was compared.", "properties": {"density": {"bar": "met", "least_change_taken_as_resolved": "12%"}, "Young's modulus": {"bar": "missed, with an error in a change of 21% (23% among films), against a bar of 11% and 64% for predicting no change", "least_change_taken_as_resolved": "26%"}, "refractive index": {"bar": "missed, with an error in a change of 4.1% among films, against a bar of 3.5% and 19% for predicting no change", "least_change_taken_as_resolved": "7%"}, "dielectric constant κ": {"bar": "missed, with an error in a change of 37% (45% among films), against a bar of 15% and 90% for predicting no change", "least_change_taken_as_resolved": "57%"}, "Tauc gap": {"bar": "missed, with an error in a change of 23%, against a bar of 9% and 39% for predicting no change", "least_change_taken_as_resolved": "26%"}, "mean bond length": {"bar": "missed, with an error in a change of 2.7% among films, against a bar of 2% and 22% for predicting no change", "least_change_taken_as_resolved": "4%"}, "mean coordination number": {"bar": "missed, with an error in a change of 13% (15% among films), against a bar of 10% and 69% for predicting no change", "least_change_taken_as_resolved": "17%"}}}, "atoms_in_the_cell": {"Al": 5, "Hf": 17, "La": 5, "O": 65, "Ti": 8}, "density_g_per_cm3": 7.237, "youngs_modulus_gpa": 119.642, "mean_coordination": 6.286, "mean_bond_length_angstrom": 2.123, "formation_energy_ev_per_atom": -3.599, "static_dielectric_constant": 20.897, "refractive_index": 2.114, "tauc_gap_ev": 4.452, "bulk_modulus_gpa": 92.268, "shear_modulus_gpa": 46.594, "electronic_dielectric_constant": 4.318, "hse06_gap_between_levels_at_gamma_ev": 4.556, "failures": [], "structure_from_the_learned_potential": {"cubic_cell_side_angstrom": 10.712, "positions_angstrom": {"Al": [[6.875, 1.837, 9.248], [4.218, 8.329, 1.227], [9.367, 7.646, 3.691], [2.909, 10.43, 5.774], [7.54, 9.385, 9.483]], "Hf": [[4.519, 10.673, 3.111], [9.328, 0.942, 6.653], [8.754, 2.131, 1.424], [3.573, 5.49, 1.115], [1.2, 7.528, 1.467], [5.669, 6.779, 7.482], [6.766, 6.604, 10.589], [0.038, 5.894, 8.843], [5.392, 2.698, 1.588], [4.765, 3.033, 6.52], [5.996, 8.299, 4.484], [7.081, 1.562, 4.52], [7.471, 9.86, 1.979], [10.686, 8.686, 6.989], [10.345, 10.556, 10.199], [2.743, 7.669, 4.436], [1.804, 1.49, 8.142]], "La": [[2.743, 8.899, 9.043], [0.469, 3.702, 5.33], [6.848, 5.062, 3.894], [1.396, 2.92, 0.836], [0.254, 10.695, 3.45]], "O": [[9.51, 7.141, 7.844], [1.785, 1.014, 6.269], [8.315, 0.866, 2.916], [5.093, 1.113, 5.932], [9.819, 7.467, 5.42], [8.126, 5.613, 0.929], [9.194, 2.06, 5.057], [3.343, 9.888, 1.653], [7.09, 6.124, 6.199], [5.863, 0.544, 1.476], [4.036, 9.298, 4.668], [4.673, 9.388, 10.416], [1.376, 2.736, 3.327], [0.795, 10.226, 8.325], [3.132, 4.363, 10.15], [6.473, 10.329, 3.985], [9.346, 4.656, 7.787], [8.441, 1.766, 8.299], [6.11, 8.756, 6.476], [5.424, 4.389, 0.455], [8.406, 0.126, 0.293], [3.873, 10.258, 7.353], [7.478, 8.509, 0.384], [7.428, 0.506, 6.251], [7.996, 2.774, 10.378], [0.717, 9.226, 0.41], [3.501, 1.708, 1.613], [10.212, 6.576, 2.555], [3.156, 7.181, 2.502], [10.404, 4.274, 10.143], [9.134, 9.667, 8.701], [10.59, 1.079, 1.357], [5.186, 6.819, 0.967], [3.139, 3.346, 5.259], [9.936, 3.674, 1.914], [6.752, 7.843, 8.859], [1.319, 7.266, 8.002], [5.891, 5.52, 9.075], [2.04, 6.039, 5.408], [6.483, 0.048, 8.803], [4.324, 4.988, 7.222], [10.583, 6.746, 10.661], [1.389, 4.748, 7.728], [3.455, 2.636, 8.114], [2.848, 7.381, 0.152], [1.803, 8.949, 5.901], [3.997, 4.056, 2.562], [5.247, 2.037, 10.279], [9.191, 4.948, 4.977], [9.21, 9.18, 2.849], [6.029, 2.981, 8.148], [6.435, 3.379, 5.338], [3.795, 7.402, 7.539], [2.831, 0.64, 4.074], [10.057, 10.087, 5.712], [2.722, 0.617, 9.857], [1.538, 5.326, 1.43], [5.539, 8.816, 2.452], [5.12, 1.909, 3.562], [7.178, 3.104, 2.522], [10.7, 2.433, 7.345], [1.176, 8.495, 3.313], [4.803, 6.761, 4.7], [0.246, 1.795, 9.653], [7.596, 7.309, 3.749]], "Ti": [[4.778, 3.877, 9.395], [9.892, 5.374, 1.162], [9.612, 3.073, 8.863], [5.723, 10.479, 7.072], [4.153, 0.363, 0.212], [2.636, 5.921, 7.114], [3.142, 2.56, 3.662], [8.869, 6.016, 6.385]]}}, "structure_relaxed_by_dft": {"cubic_cell_side_angstrom": 10.665, "positions_angstrom": {"Al": [[6.866, 1.799, 9.206], [4.192, 8.281, 1.222], [9.389, 7.647, 3.686], [2.856, 10.389, 5.738], [7.528, 9.334, 9.497]], "Hf": [[4.506, 10.603, 3.096], [9.326, 0.96, 6.606], [8.719, 2.094, 1.417], [3.553, 5.467, 1.102], [1.183, 7.518, 1.456], [5.645, 6.767, 7.468], [6.748, 6.511, 10.577], [10.656, 5.89, 8.838], [5.381, 2.681, 1.564], [4.779, 3.059, 6.45], [5.968, 8.256, 4.504], [7.047, 1.565, 4.478], [7.45, 9.745, 2.0], [10.567, 8.648, 7.004], [10.312, 10.522, 10.125], [2.71, 7.635, 4.44], [1.807, 1.508, 8.061]], "La": [[2.703, 8.887, 9.002], [0.461, 3.707, 5.248], [6.882, 5.078, 3.77], [1.406, 2.892, 0.821], [0.252, 0.042, 3.488]], "O": [[9.401, 7.1, 7.833], [1.68, 1.017, 6.176], [8.28, 0.823, 2.895], [5.096, 1.14, 5.863], [9.789, 7.414, 5.42], [8.06, 5.576, 1.108], [9.223, 2.041, 4.979], [3.314, 9.829, 1.64], [7.037, 6.196, 6.106], [5.848, 0.522, 1.461], [4.005, 9.251, 4.667], [4.647, 9.328, 10.372], [1.357, 2.672, 3.306], [0.775, 10.238, 8.258], [3.146, 4.29, 10.118], [6.453, 10.264, 3.99], [9.276, 4.632, 7.747], [8.453, 1.706, 8.299], [6.051, 8.748, 6.487], [5.449, 4.392, 0.448], [8.343, 0.056, 0.243], [3.82, 10.303, 7.312], [7.457, 8.399, 0.426], [7.406, 0.56, 6.245], [7.951, 2.752, 10.342], [0.754, 9.168, 0.313], [3.494, 1.682, 1.595], [10.219, 6.519, 2.606], [3.116, 7.141, 2.492], [10.298, 4.263, 10.13], [9.11, 9.574, 8.641], [10.531, 1.04, 1.303], [5.163, 6.783, 0.975], [3.137, 3.348, 5.212], [9.897, 3.622, 1.941], [6.719, 7.794, 8.865], [1.256, 7.261, 7.997], [5.924, 5.459, 9.008], [1.998, 6.004, 5.428], [6.459, 0.034, 8.782], [4.314, 4.987, 7.192], [10.464, 6.729, 10.657], [1.385, 4.738, 7.796], [3.469, 2.635, 8.033], [2.83, 7.329, 0.141], [1.771, 8.912, 5.895], [3.968, 4.019, 2.524], [5.237, 2.026, 10.219], [9.108, 4.937, 4.912], [9.255, 9.143, 2.774], [6.038, 2.94, 8.084], [6.428, 3.409, 5.26], [3.763, 7.383, 7.537], [2.824, 0.632, 4.057], [9.945, 10.009, 5.674], [2.716, 0.649, 9.8], [1.511, 5.292, 1.385], [5.499, 8.76, 2.462], [5.104, 1.892, 3.524], [7.155, 3.048, 2.516], [10.662, 2.473, 7.297], [1.156, 8.469, 3.312], [4.752, 6.726, 4.669], [0.284, 1.821, 9.586], [7.599, 7.382, 3.692]], "Ti": [[4.788, 3.849, 9.331], [9.851, 5.336, 1.22], [9.576, 3.069, 8.83], [5.702, 10.479, 7.05], [4.142, 0.356, 0.206], [2.608, 5.896, 7.131], [3.138, 2.535, 3.634], [8.806, 5.988, 6.347]]}}, "run_times": ["melt and quench on the learned potential PET-MAD-S 1.6 (with VASP's single points, to correct its pressure), 6 runs (100 to 102 atoms): 7,456 to 8,386 s each on 4 vCPUs (AMD EPYC).", "r²SCAN+rVV10 relaxation in VASP, 6 runs (100 to 102 atoms): 402 to 1,890 s each on 16 vCPUs (AMD EPYC, Intel Xeon).", "r²SCAN response to a field in VASP, 4 runs (100 to 102 atoms): 2,448 to 4,290 s each on 16 vCPUs (AMD EPYC).", "r²SCAN+rVV10 force constants in VASP, 4 runs (100 to 102 atoms): 914 to 1,208 s each on 16 vCPUs (AMD EPYC).", "r²SCAN+rVV10 elastic constants in VASP, 6 runs (100 to 102 atoms): 1,167 to 3,709 s each on 16 vCPUs (AMD EPYC, Intel Xeon).", "HSE06 levels in VASP, 4 runs (100 to 102 atoms): 243 to 619 s each on 16 vCPUs (AMD EPYC).", "r²SCAN optical spectrum in VASP, 4 runs (100 to 102 atoms): 1,079 to 1,253 s each on 16 vCPUs (AMD EPYC).", "r²SCAN response to a field in VASP (again, by damped steps, as the Born charges had missed their sum rule) (100 atoms): 2,214 s on 16 vCPUs (AMD EPYC)."]}